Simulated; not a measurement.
{"formula": "NbV3O8", "space_group": "Cm", "property": "surface energy and band edges", "of": {"face": "(0 1 0)", "terminations": ["half a plane of NbV3O8, with NbV3O8 at 1.90 Å beneath it as cut", "half a plane of NbV3O8, with NbV3O8 at 1.90 Å beneath it as cut"]}, "method": {"name": "r²SCAN+U (U = 1 eV on V) on a slab", "program": "dft"}, "notes": ["The cut leaves half of one plane on each side, and a face that ends in a whole plane can have very different values.", "The cut breaks 7.8 V–O (1.95 to 2.00 Å) and 2.6 Nb–O (1.97 Å) bonds per nm², for the two new faces together.", "The slab's two sides end in the same planes, but their atoms may lie differently, so its energy and stress are their means, and any pair of numbers has one for each.", "In the slab, the orbitals that have a U started from the crystal's own filling. The free atoms were slightly shaken. The outer ions' other fillings weren't searched, and one may lie lower.", "The slab is bare and stoichiometric. A learned potential (PET-OMat) chose its cut and starting positions, from which r²SCAN+U relaxed it.", "The remaining notes are on the crystal's structure and ground state.", "In our tests on oxides, the gap in r²SCAN with a U missed measured ones by 0.5 eV on average, and was about as often too wide as too narrow.", "r²SCAN+U can choose the wrong magnetic order, or give one to a crystal that really has none."], "caution": "Some of these results are doubtful; see the notes after them.", "structure": {"cell": {"a": 12.191, "b": 3.794, "c": 6.59, "beta": 106.45}, "sites": [["Nb", "2a", 0, 0, 0], ["V", "2a", 0.0998, 0, 0.5808], ["V", "2a", 0.2956, 0, 0.9725], ["V", "2a", 0.3963, 0, 0.5445], ["O", "2a", 0.0635, 0, 0.2816], ["O", "2a", 0.1352, 0, 0.9068], ["O", "2a", 0.2497, 0, 0.6453], ["O", "2a", 0.3332, 0, 0.2889], ["O", "2a", 0.4617, 0, 0.9357], ["O", "2a", 0.5569, 0, 0.5713], ["O", "2a", 0.8342, 0, 0.9837], ["O", "2a", 0.9371, 0, 0.6283]], "relaxed_in": "r²SCAN+U (U = 1 eV on V)", "starting_structure": "a calculated one from the Materials Project", "slab": {"atoms": 144, "thickness_A": 11.4, "surface_cell": {"a": 6.59, "b": 23.39, "gamma": 90.8}}}, "values": {"mean_surface_energy_J_per_m2": null, "ionisation_energy_eV": null, "electron_affinity_eV": null}, "ground_state": {"method": "r²SCAN+U", "program": "dft", "energy_above_hull_meV_per_atom": 30, "magnetic_order": "antiferromagnetic"}, "notes_on_the_results": {"notes": ["The slab, or the cell that it's set against, may not have kept the crystal's state of spins and orbitals. More than 3.5 Å below the face, neighbouring atoms move 0.5 Å against each other as the slab relaxes, so it may no longer be a piece of this crystal. So its figures are unreliable, and none is given as a value."], "on_the_method": {"known_error": "None applies, since it gives no value."}}, "run_times": {"this_property": ["The learned potential PET-OMat, first guess at the structure, which DFT may not use (24 atoms): 17 s on 4 vCPUs (Intel Xeon).", "The learned potential PET-OMat, screening and relaxations of candidate slabs, 7 runs: from 9 s (at most 96 atoms) to 6.7 min (at most 96 atoms, 11 faces) on 16 vCPUs, summing to 25 min.", "r²SCAN+U single point, 21 runs (spin-polarised): from 8 s (24 atoms, 42 k-points) to 24 min (72 atoms, 72 k-points, cell with vacuum) on 16 vCPUs, summing to 93 min.", "r²SCAN+U single point (120 atoms, 48 k-points, spin-polarised, cell with vacuum): 26 min on 32 vCPUs (Intel Xeon).", "r²SCAN+U relaxation in a fixed cell, 5 runs (spin-polarised): from 30 s (24 atoms, 42 k-points, 6 steps) to 16 min (144 atoms, 3 k-points, cell with vacuum, 20 steps) on 16 vCPUs (AMD EPYC), summing to 33 min.", "r²SCAN+U single point, with its SCF unconverged, 2 runs (120 atoms, 6 k-points, spin-polarised, cell with vacuum): 66 min to 2.0 h each on 16 vCPUs.", "r²SCAN+U single point, out of memory (120 atoms, 6 k-points, spin-polarised, cell with vacuum): 8 s on 32 vCPUs (Intel Xeon).", "r²SCAN+U single point with band energies (24 atoms, 24 k-points, bands at 1 k-point, spin-polarised): 9 s on 16 vCPUs (AMD EPYC).", "HSE06 single point with band energies (24 atoms, 24 k-points, bands at 2 k-points, spin-polarised): 45 s on 16 vCPUs (AMD EPYC).", "Together these used 103 vCPU-hours.", "These runs were for 7 cuts of its faces together."]}}